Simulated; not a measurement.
{"formula": "KLaFe(CN)6", "space_group": "P-31c", "property": "Seebeck coefficient against doping and temperature", "of": {"carriers": "holes"}, "method": {"name": "Boltzmann equation at a constant relaxation time, on r²SCAN's bands with spin–orbit coupling", "program": "The DFT code and BoltzTraP2 26.3.1", "known_error": "In our only tests with gaps over 1 eV in r²SCAN, on three oxides and TiCoSb, whose gaps reach 2.2 eV, it fell short of all 14 measured coefficients, typically by a third. Our checks add no k-points between the lines that a note describes, so a value can occasionally be off by several times what they show, above all where many bands cross near an edge, as in a supercell."}, "notes": ["Each mass is that of one parabolic band with as many holes and the same conductivity or Seebeck coefficient.", "The values without an axis are for grains of all orientations side by side.", "While one sign of carrier conducts, the coefficient depends on how the relaxation time changes with energy, and not on its length. The second set of values has scattering in proportion to the density of states, which in doped crystals missed measurements by more, nearly always falling short, and sometimes had the wrong sign.", "Doping only moves the Fermi level in the static crystal's bands, which is crude at 10²¹ per cm³. Phonon drag and polarons are left out, and whether the crystal can be so doped or so heated isn't calculated.", "The remaining notes are on the crystal's structure and ground state.", "The gap in r²SCAN is typically 20 to 30% too narrow, by our tests."], "caution": "Some of these results are doubtful; see the notes after them.", "values": {"net_doping_per_cm3": [1e+18, 1e+19, 1e+20, 1e+21], "seebeck_coefficient_microvolt_per_K": {"300 K": [721, 523, 324, 120], "600 K": [771, 573, 374, 174], "900 K": [802, 604, 405, 205]}, "seebeck_coefficient_with_scattering_by_density_of_states_microvolt_per_K": {"300 K": [710, 512, 313, 105], "600 K": [754, 555, 356, 153], "900 K": [784, 585, 386, 185]}, "seebeck_coefficient_by_axis_microvolt_per_K": {"a": {"300 K": [725, 527, 329, 134], "600 K": [790, 592, 393, 197], "900 K": [821, 622, 424, 225]}, "c": {"300 K": [720, 521, 322, 114], "600 K": [762, 564, 365, 163], "900 K": [792, 594, 395, 195]}}, "conductivity_over_relaxation_time_1e18_per_ohm_m_s": {"300 K": [0.0035, 0.035, 0.35, 2.9], "600 K": [0.0018, 0.018, 0.18, 1.6], "900 K": [0.0011, 0.011, 0.11, 1.0]}, "conductivity_over_relaxation_time_by_axis_1e18_per_ohm_m_s": {"a": {"300 K": [0.0015, 0.015, 0.15, 1.2], "600 K": [0.00086, 0.0086, 0.085, 0.76], "900 K": [0.00058, 0.0058, 0.057, 0.53]}, "c": {"300 K": [0.0076, 0.076, 0.75, 6.2], "600 K": [0.0038, 0.038, 0.37, 3.2], "900 K": [0.0022, 0.022, 0.22, 2.0]}}, "fermi_level_below_the_valence_band_top_eV": {"300 K": [-0.17, -0.11, -0.05, 0.02], "600 K": [-0.4, -0.28, -0.16, -0.03], "900 K": [-0.64, -0.46, -0.28, -0.1]}, "conductivity_mass_in_electron_masses": {"300 K": [8.0, 8.0, 8.1, 9.8], "600 K": [15, 15, 16, 18], "900 K": [25, 25, 25, 28]}, "seebeck_mass_in_electron_masses": {"300 K": [5.8, 5.8, 5.7, 4.5], "600 K": [4.3, 4.3, 4.2, 3.8], "900 K": [3.6, 3.6, 3.6, 3.4]}, "highest_power_factor_over_relaxation_time_1e10_W_per_m_K2_s": {"300 K": 5.4, "600 K": 4.8, "900 K": 4.2}, "doping_at_that_power_factor_per_cm3": {"300 K": 4e+20, "600 K": 7e+20, "900 K": 1e+21}, "seebeck_coefficient_at_that_power_factor_microvolt_per_K": {"300 K": 192, "600 K": 201, "900 K": 205}, "gap_of_these_bands_eV": 3.75}, "structure": {"cell": {"a": 7.164, "c": 12.322}, "sites": [["K", "2c", "1/3", "2/3", 0.25], ["La", "2d", "2/3", "1/3", 0.25], ["Fe", "2b", 0, 0, 0], ["C", "12i", 0.0225, 0.2246, 0.5871], ["N", "12i", 0.038, 0.3666, 0.6411]], "relaxed_in": "r²SCAN", "starting_structure": "a measured one from the Crystallography Open Database"}, "ground_state": {"method": "r²SCAN", "program": "dft", "energy_above_hull_meV_per_atom": 131, "magnetic_order": "none"}, "notes_on_the_results": {"notes": ["The holes are so heavy that they may hop rather than move in bands, which the calculation assumes.", "The bands have a gap of 3.75 eV, against a gap of 3.81 eV without spin–orbit coupling. r²SCAN puts empty f bands too low and filled ones too high, so these results would be unreliable if the narrow f bands of La lay near a band edge, which this calculation doesn't tell.", "The sums count the calculated bands' states within 1.2 eV of the band edges, with BoltzTraP2's limit on the Fermi function's argument (fd._FD_XMAX) set to 60. For the second set, our script finds the mean squared velocity at each energy in bins of 0.005 meV, on up to eight randomly shifted k-meshes.", "BoltzTraP2 interpolated the bands from 171 k-points that symmetry leaves distinct, and misses further points near the edges by about 1 meV. The crystal's lattice planes lie up to 12.3 Å apart, so each k-point near a band edge was put on a line of 16 across the zone, at right angles to those planes. As a check, the sums were repeated with lines of half as many, and with a Fourier series that is smoother from one line to the next, each time with other random shifts. That changes the given tables of Seebeck coefficients and conductivities by 2% or less, with a coefficient's size taken as at least 86 μV/K and at most 500.", "The highest power factor is sought among the dopings of 10¹⁷ to 10²¹ per cm³ that give the coefficient the carriers' own sign, and leave the Fermi level within 0.5 eV of the gap. At 900 K it is still rising at one of those limits."]}, "run_times": {"this_property": ["r²SCAN+SOC single point with band energies, 2 runs (30 atoms, 32 k-points): 51 s (bands at 12 k-points) and 70 s (bands at 32 k-points) on 16 vCPUs (Intel Xeon).", "r²SCAN+SOC single point with band energies (30 atoms, 32 k-points, bands at 165 k-points): 5.1 min on 16 vCPUs (Intel Xeon).", "BoltzTraP2, band interpolation and Boltzmann transport, 3 runs (30 atoms, 28 bands): from 27 s to 34 s (both of those: 171 irreducible k-points) on 4 vCPUs (Intel Xeon), summing to 91 s.", "Together these used 2.0 vCPU-hours."]}}